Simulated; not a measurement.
{"formula": "CaSn2Te3", "space_group": "P-3m1", "property": "relaxed structure and formation energy", "method": {"name": "r²SCAN+rVV10", "program": "our DFT code"}, "notes": ["A learned potential took the relaxation's first steps, and DFT finished it. No distortion of lower symmetry was looked for, except any that an order of spins or orbitals brings, so the crystal may be unstable against one.", "The values with spin–orbit coupling rest on a further run, with no atom moved. All the others leave it out. In our tests on six compounds, our DFT code and VASP differed by 0.01 eV per atom on average in the coupling's effect on the formation energy.", "The hull is built from a list of measured and predicted phases of these elements, in the same method. Most of those were relaxed by a learned potential and then loosely by DFT, which in a few left the potential's cell as it was.", "A label such as Te1 counts that element's sites, in the structure's order.", "The formation energy is relative to fcc Ca, grey Sn and trigonal Te.", "Without spin–orbit coupling, a narrow gap in r²SCAN+rVV10 of a compound of Sb, Te, Hg or Tl can be too wide as well as too narrow.", "With spin–orbit coupling a gap in r²SCAN+rVV10 is usually too narrow, so it needn't be nearer the real one than the gap without."], "structure": {"cell": {"a": 4.492, "c": 11.07}, "sites": [["Ca", "1a", 0, 0, 0], ["Sn", "2d", "1/3", "2/3", 0.3353], ["Te", "1b", 0, 0, 0.5], ["Te", "2d", "1/3", "2/3", 0.8336]], "relaxed_in": "r²SCAN+rVV10", "before_relaxation": {"source": "a calculated one from the Open Quantum Materials Database", "space_group": "P-3m1", "cell": {"a": 4.52, "c": 11.146}, "sites": [["Ca", "1a", 0, 0, 0], ["Sn", "2d", "1/3", "2/3", 0.3348], ["Te", "1b", 0, 0, 0.5], ["Te", "2d", "1/3", "2/3", 0.8341]]}}, "values": {"formation_energy_eV_per_atom": -0.79, "energy_above_hull_meV_per_atom": 41, "cohesive_energy_eV_per_atom": 3.57, "band_gap_eV": 0.75, "gap_is_direct": true, "least_direct_gap_eV": 0.75, "density_g_per_cm3": 5.67, "volume_Å3_per_atom": 32.25, "magnetic_order": "none", "formation_energy_with_spin_orbit_eV_per_atom": -0.777, "band_gap_with_spin_orbit_eV": 0.52, "least_direct_gap_with_spin_orbit_eV": 0.52, "dimensions_of_bonding": 3, "is_polar": false, "nearest_neighbours_Å": {"Sn–Te": 3.17, "Ca–Te": 3.18}, "neighbours": {"Ca": "6 Te at 3.18 Å [CaTe₆ octahedron]", "Sn": "6 Te (3 at 3.17 and 3 at 3.20 Å) [SnTe₆ octahedron]", "Te1": "6 Sn at 3.17 Å", "Te2": "3 Ca at 3.18 Å and 3 Sn at 3.20 Å"}, "lowest_mixture_of_other_formulas": [{"formula": "SnTe", "space_group": "Fm-3m", "share_of_atoms": 0.667, "formation_energy_eV_per_atom": -0.283, "structure_is_from": "the Materials Project"}, {"formula": "CaTe", "space_group": "Fm-3m", "share_of_atoms": 0.333, "formation_energy_eV_per_atom": -1.927, "structure_is_from": "the Materials Project"}], "energy_above_that_mixture_meV_per_atom": 41}, "notes_on_the_results": {"notes": ["Through its 6 Te, Ca shares edges with 6 Ca and 6 Sn, and corners with 6 Sn. Through its 6 Te, Sn shares edges with 3 Ca and 9 Sn, and corners with 3 Ca and 3 Sn (Sn–Te–Sn 180°).", "Another structure of this formula, one from Alexandria in space group Immm, lies 12 meV per atom below the crystal. That structure has a formation energy of −0.802 eV per atom and 32.1 Å³ per atom, and is listed with 6 atoms in its primitive cell. On its own mesh of k-points, that structure's gap is 0.8 eV in r²SCAN+rVV10 (a full calculation, which looks between those k-points, may find it up to 1 eV narrower, or closed).", "No moments survive from a start with parallel spins.", "The band gap is direct, at Γ."], "on_the_method": {"known_error": "On compounds with a large volume per atom in our tests, it missed measured formation enthalpies by 0.06 eV per atom and volumes by 1.7% on average. Its competing phases and elements may have used any of our builds. Put on one zero, their energies agreed within 0.13 meV per atom in nine of ten, but about one magnetic run in fifty ended in another state."}}, "run_times": {"relaxation_and_ground_state": ["The learned potential PET-MAD, first guess at the structure, which DFT may not use (6 atoms): 13 s on 4 vCPUs (AMD EPYC).", "Our DFT code, r²SCAN+rVV10 single point, 3 runs (6 atoms): from 7 s (72 k-points) to 9 s (243 k-points) on 4 vCPUs (AMD EPYC), summing to 24 s.", "Our DFT code, r²SCAN+rVV10 relaxation (6 atoms, 144 k-points, 5 steps): 13 s on 4 vCPUs (AMD EPYC).", "Our DFT code, r²SCAN+rVV10 single point with band energies, 2 runs (6 atoms, 144 k-points): 5 s (bands at 3 k-points) and 12 s (bands at 69 k-points) on 4 vCPUs (AMD EPYC).", "Our DFT code, r²SCAN+rVV10+SOC single point with band energies (6 atoms, 72 k-points, bands at 8 k-points): 14 s on 4 vCPUs (AMD EPYC).", "Our DFT code, r²SCAN+rVV10+SOC single point with band energies (6 atoms, 72 k-points, with a search for the band edges over many further k-points): 8 s on 16 vCPUs (AMD EPYC).", "Together these used 7.5 vCPU-minutes."]}}